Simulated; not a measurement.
{"formula": "CuGeO3", "space_group": "C2/m", "property": "orbital make-up of the electronic states", "method": {"name": "r²SCAN+U+rVV10 (U = 3 eV on Cu), with Löwdin's projections of the states", "program": "our DFT code", "known_error": "In our tests on eleven compounds of Cr to Ni, VASP's U, which acts on other orbitals than our DFT code's, gave the d states 1 to 9 points more of the valence edge, in one made the lowest empty state another band's, and moved the d states' centre up by up to 0.4 eV and the anion's p down by up to 0.6 in the five where those were compared, while another choice of orbitals often changes a share by 10 to 60% of itself."}, "notes": ["Our DFT code projects the states on free atoms' orbitals, made orthogonal by Löwdin's method, and our own script averages over energy, so counts and shares are approximate.", "A shell's centre is the mean energy of the middle 80% of its filled states, over all its element's atoms, and its marks are the means around their 10% and 90% points. Its count includes its share of the bonds, so a formally empty shell has one too.", "What a shell has below the lowest energy that is counted, as in the 2s bands of N, O and F, is left out, so its count can be short.", "Energies are from the valence-band top, and states are counted down to −12 eV, or −17 for Ge 4s. A shell may have gaps between its marks, so its centre is a mean and needn't be a level. Weight in a distant band can pull a mark far out, and the centre too.", "The U lowers the filled states of the shell that it acts on and raises the empty ones, so these figures depend on its size.", "The shares of the highest filled and the lowest empty state are means over any states that are degenerate with them. Those within 0.3 eV can differ, since a flatter band nearby can outweigh that state.", "The rest of the states lies in shells that aren't named, such as most elements' outer s, or in no orbital, as between the atoms. Most metals' empty p shells aren't projected on, so their neighbours' counts and shares take in part of that weight.", "The remaining notes are on the crystal's structure and ground state.", "In our tests on ten oxides and oxychlorides of divalent Cu, the gap in r²SCAN with a U missed measured ones by 0.4 eV on average, and was from 1.0 too narrow to 0.4 too wide.", "r²SCAN+U+rVV10 can choose the wrong magnetic order, or give one to a crystal that really has none."], "caution": "The crystal's structure or ground state is in some doubt; see the notes after the results.", "structure": {"cell": {"a": 11.325, "b": 2.972, "c": 6.784, "beta": 101.43}, "sites": [["Cu", "4i", 0.1221, 0, 0.421], ["Ge", "4i", 0.3873, 0, 0.1722], ["O", "4i", 0.1489, 0, 0.9642], ["O", "4i", 0.319, 0, 0.3856], ["O", "4i", 0.4556, 0, 0.7397]], "relaxed_in": "r²SCAN+U+rVV10 (U = 3 eV on Cu)", "starting_structure": "a calculated one from the Alexandria database"}, "values": {"filled_shells": {"Cu 3d": {"electrons_per_atom": 9.2, "centre_eV": -3.16, "lower_mark_eV": -5.4, "upper_mark_eV": -1.2}, "Ge 4s": {"electrons_per_atom": 0.5, "centre_eV": -7.77, "lower_mark_eV": -8.8, "upper_mark_eV": -5.0}, "Ge 4p": {"electrons_per_atom": 1.0, "centre_eV": -4.74, "lower_mark_eV": -6.5, "upper_mark_eV": -2.3}, "O 2p": {"electrons_per_atom": 5.0, "centre_eV": -3.02, "lower_mark_eV": -6.3, "upper_mark_eV": -0.6}}, "shares_within_0.3_eV_of_the_valence_band_top_percent": {"O 2p": 75, "Cu 3d": 21, "Ge 4p": 1, "the rest": 3}, "shares_within_0.3_eV_of_the_conduction_band_bottom_percent": {"Cu 3d": 67, "O 2p": 26, "Ge 4p": 2, "Ge 4s": 1, "the rest": 5}, "shares_of_the_highest_filled_state_percent": {"O 2p": 74, "Cu 3d": 23, "the rest": 3}, "shares_of_the_lowest_empty_state_percent": {"Cu 3d": 68, "O 2p": 22, "Ge 4p": 3, "Ge 4s": 1, "the rest": 6}}, "ground_state": {"method": "r²SCAN+U+rVV10", "program": "our DFT code", "energy_above_hull_meV_per_atom": 77, "magnetic_order": "antiferromagnetic"}, "notes_on_the_results": {"notes": ["The remaining notes are on the crystal's structure and ground state.", "Another structure of this formula, one from the Materials Project in space group Pmma, lies 33 meV per atom below the crystal.", "The electrons with a U may settle in several states, and this is the lowest that a search found in this cell."]}, "run_times": {"this_property": ["Our DFT code, r²SCAN+U+rVV10 single point with density of states (20 atoms, 100 k-points, 990-point k-mesh for the density of states, spin-polarised): 11 min on 16 vCPUs (AMD EPYC)."]}}